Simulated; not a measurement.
{"formula": "Ca2ZnGe2O7", "space_group": "P-42_1m", "property": "infrared spectrum", "method": {"name": "r²SCAN, from the harmonic vibrations at Γ and the Born charges", "program": "dft", "known_error": "In our tests of r²SCAN on 200 measured infrared and Raman lines of 41 crystals, half of the frequencies were within 1.6% and nine in ten within 7%, soft ones worst, but no intensity was compared with a measurement."}, "notes": ["By symmetry, the optical modes are 10A1 + 7B1, seen in Raman spectra alone; 10B2 + 18E, seen in both Raman and infrared spectra; and 6A2, seen in neither.", "Only a few kinds of bond are examined in naming a mode's motion, so it may also stretch others.", "The lines are at their harmonic, transverse frequencies, and a negative one is imaginary. Stability away from Γ wasn't calculated. Intensities are areas, averaged over directions and for a mole of the formula as it's written. A relative one has the largest as 100, and is null where symmetry forbids the line. Brackets give the direction of the field that is absorbed. Only the main shares of the kinetic energy are given.", "The remaining notes are on the crystal's structure and ground state.", "The gap in r²SCAN is typically 20 to 30% too narrow, by our tests."], "caution": "Some of these results are doubtful; see the notes after them.", "structure": {"cell": {"a": 7.959, "c": 5.155}, "sites": [["Ca", "4e", 0.1661, 0.6661, 0.4917], ["Zn", "2a", 0, 0, 0], ["Ge", "4e", 0.3549, 0.8549, 0.0568], ["O", "2c", 0, 0.5, 0.7985], ["O", "4e", 0.3604, 0.8604, 0.7234], ["O", "8f", 0.0864, 0.1732, 0.7747]], "relaxed_in": "r²SCAN", "starting_structure": "a measured one from the Crystallography Open Database"}, "values": {"infrared_active_lines": 28, "strongest_line_cm-1": null, "as_calculated_for_the_unstable_structure": {"strongest_line_cm-1": 722, "its_intensity_km_per_mol": 1526, "total_intensity_km_per_mol": 6187, "highest_polar_longitudinal_frequency_cm-1": 868, "lines": [{"frequency_cm-1": -71, "symmetry": "A2", "relative_intensity": null, "raman_active": false, "kinetic_energy": "Ca 48%, O 47%"}, {"frequency_cm-1": 37, "symmetry": "E (⊥ c)", "relative_intensity": 0, "raman_active": true, "kinetic_energy": "O 60%, Ca 18%"}, {"frequency_cm-1": 46, "symmetry": "B1", "relative_intensity": null, "raman_active": true, "kinetic_energy": "Ca 73%, Zn 18%"}, {"frequency_cm-1": 95, "symmetry": "E (⊥ c)", "relative_intensity": 21, "raman_active": true, "kinetic_energy": "Ge 38%, O 24%, Ca 23%"}, {"frequency_cm-1": 119, "symmetry": "A1", "relative_intensity": null, "raman_active": true, "kinetic_energy": "Ca 85%"}, {"frequency_cm-1": 120, "symmetry": "E (⊥ c)", "relative_intensity": 16, "raman_active": true, "kinetic_energy": "Ca 50%, Ge 25%, O 18%"}, {"frequency_cm-1": 121, "symmetry": "B1", "relative_intensity": null, "raman_active": true, "kinetic_energy": "Ge 35%, Zn 33%, O 26%"}, {"frequency_cm-1": 124, "symmetry": "E (⊥ c)", "relative_intensity": 2, "raman_active": true, "kinetic_energy": "O 63%, Ge 24%"}, {"frequency_cm-1": 140, "symmetry": "B1", "relative_intensity": null, "raman_active": true, "kinetic_energy": "O 35%, Zn 29%, Ca 19%"}, {"frequency_cm-1": 141, "symmetry": "E (⊥ c)", "relative_intensity": 0, "raman_active": true, "kinetic_energy": "Ca 77%, Zn 15%"}, {"frequency_cm-1": 147, "symmetry": "A1", "relative_intensity": null, "raman_active": true, "kinetic_energy": "Ge 56%, O 36%", "motion": "shifts Ge₂O₇ groups"}, {"frequency_cm-1": 149, "symmetry": "B2 (∥ c)", "relative_intensity": 1, "raman_active": true, "kinetic_energy": "Zn 66%"}, {"frequency_cm-1": 167, "symmetry": "A2", "relative_intensity": null, "raman_active": false, "kinetic_energy": "Ge 47%, Ca 34%, O 19%"}, {"frequency_cm-1": 178, "symmetry": "A1", "relative_intensity": null, "raman_active": true, "kinetic_energy": "Ge 46%, O 32%, Ca 23%", "motion": "bends Ge₂O₇ groups"}, {"frequency_cm-1": 182, "symmetry": "B2 (∥ c)", "relative_intensity": 11, "raman_active": true, "kinetic_energy": "Ca 57%, O 29%"}, {"frequency_cm-1": 184, "symmetry": "E (⊥ c)", "relative_intensity": 2, "raman_active": true, "kinetic_energy": "O 42%, Zn 39%"}, {"frequency_cm-1": 207, "symmetry": "B1", "relative_intensity": null, "raman_active": true, "kinetic_energy": "O 97%", "motion": "bends Ge₂O₇ groups"}, {"frequency_cm-1": 211, "symmetry": "A2", "relative_intensity": null, "raman_active": false, "kinetic_energy": "O 91%", "motion": "bends Ge₂O₇ groups"}, {"frequency_cm-1": 214, "symmetry": "E (⊥ c)", "relative_intensity": 10, "raman_active": true, "kinetic_energy": "O 40%, Ge 29%, Zn 25%", "motion": "bends Ge₂O₇ groups"}, {"frequency_cm-1": 226, "symmetry": "B2 (∥ c)", "relative_intensity": 8, "raman_active": true, "kinetic_energy": "Ge 48%, O 33%, Ca 18%", "motion": "bends Ge₂O₇ groups"}, {"frequency_cm-1": 226, "symmetry": "E (⊥ c)", "relative_intensity": 0, "raman_active": true, "kinetic_energy": "O 57%, Zn 28%"}, {"frequency_cm-1": 242, "symmetry": "A1", "relative_intensity": null, "raman_active": true, "kinetic_energy": "Ca 56%, O 40%"}, {"frequency_cm-1": 246, "symmetry": "B2 (∥ c)", "relative_intensity": 3, "raman_active": true, "kinetic_energy": "O 56%, Ca 39%"}, {"frequency_cm-1": 256, "symmetry": "E (⊥ c)", "relative_intensity": 16, "raman_active": true, "kinetic_energy": "Ca 53%, O 38%"}, {"frequency_cm-1": 266, "symmetry": "A1", "relative_intensity": null, "raman_active": true, "kinetic_energy": "O 79%, Ca 20%", "motion": "bends Ge₂O₇ groups"}, {"frequency_cm-1": 283, "symmetry": "E (⊥ c)", "relative_intensity": 4, "raman_active": true, "kinetic_energy": "O 45%, Ca 26%, Ge 19%", "motion": "bends Ge₂O₇ groups"}, {"frequency_cm-1": 301, "symmetry": "B2 (∥ c)", "relative_intensity": 14, "raman_active": true, "kinetic_energy": "Ca 44%, O 38%, Ge 18%"}, {"frequency_cm-1": 301, "symmetry": "B1", "relative_intensity": null, "raman_active": true, "kinetic_energy": "O 69%, Ge 30%", "motion": "bends Ge₂O₇ groups"}, {"frequency_cm-1": 307, "symmetry": "E (⊥ c)", "relative_intensity": 75, "raman_active": true, "kinetic_energy": "O 79%, Ge 17%", "motion": "bends Ge₂O₇ groups"}, {"frequency_cm-1": 324, "symmetry": "A2", "relative_intensity": null, "raman_active": false, "kinetic_energy": "O 62%, Ge 23%", "motion": "bends Ge₂O₇ groups"}, {"frequency_cm-1": 363, "symmetry": "A1", "relative_intensity": null, "raman_active": true, "kinetic_energy": "O 59%, Ge 33%", "motion": "bends Ge₂O₇ groups"}, {"frequency_cm-1": 409, "symmetry": "E (⊥ c)", "relative_intensity": 5, "raman_active": true, "kinetic_energy": "O 86%", "motion": "bends Ge₂O₇ groups"}, {"frequency_cm-1": 416, "symmetry": "B2 (∥ c)", "relative_intensity": 0, "raman_active": true, "kinetic_energy": "O 79%", "motion": "bends Ge₂O₇ groups"}, {"frequency_cm-1": 449, "symmetry": "B1", "relative_intensity": null, "raman_active": true, "kinetic_energy": "O 78%, Zn 18%", "motion": "bends Ge₂O₇ groups"}, {"frequency_cm-1": 469, "symmetry": "E (⊥ c)", "relative_intensity": 11, "raman_active": true, "kinetic_energy": "O 83%", "motion": "stretches Zn–O"}, {"frequency_cm-1": 488, "symmetry": "A2", "relative_intensity": null, "raman_active": false, "kinetic_energy": "O 98%", "motion": "bends Ge₂O₇ groups"}, {"frequency_cm-1": 492, "symmetry": "A1", "relative_intensity": null, "raman_active": true, "kinetic_energy": "O 79%, Ge 21%", "motion": "stretches Ge–O symmetrically"}, {"frequency_cm-1": 507, "symmetry": "B2 (∥ c)", "relative_intensity": 0, "raman_active": true, "kinetic_energy": "O 71%, Ge 26%", "motion": "stretches Ge–O symmetrically"}, {"frequency_cm-1": 524, "symmetry": "E (⊥ c)", "relative_intensity": 1, "raman_active": true, "kinetic_energy": "O 82%", "motion": "bends Ge₂O₇ groups"}, {"frequency_cm-1": 526, "symmetry": "B2 (∥ c)", "relative_intensity": 43, "raman_active": true, "kinetic_energy": "O 77%, Ge 16%", "motion": "bends Ge₂O₇ groups"}, {"frequency_cm-1": 542, "symmetry": "A1", "relative_intensity": null, "raman_active": true, "kinetic_energy": "O 85%", "motion": "bends Ge₂O₇ groups"}, {"frequency_cm-1": 722, "symmetry": "E (⊥ c)", "relative_intensity": 100, "raman_active": true, "kinetic_energy": "O 86%", "motion": "stretches Ge–O"}, {"frequency_cm-1": 723, "symmetry": "E (⊥ c)", "relative_intensity": 0, "raman_active": true, "kinetic_energy": "O 89%", "motion": "stretches Ge–O"}, {"frequency_cm-1": 743, "symmetry": "B1", "relative_intensity": null, "raman_active": true, "kinetic_energy": "O 85%", "motion": "stretches Ge–O antisymmetrically"}, {"frequency_cm-1": 772, "symmetry": "B2 (∥ c)", "relative_intensity": 25, "raman_active": true, "kinetic_energy": "O 92%", "motion": "stretches Ge–O"}, {"frequency_cm-1": 774, "symmetry": "A1", "relative_intensity": null, "raman_active": true, "kinetic_energy": "O 93%", "motion": "stretches Ge–O"}, {"frequency_cm-1": 778, "symmetry": "E (⊥ c)", "relative_intensity": 5, "raman_active": true, "kinetic_energy": "O 83%, Ge 17%", "motion": "stretches Ge–O antisymmetrically"}, {"frequency_cm-1": 803, "symmetry": "A2", "relative_intensity": null, "raman_active": false, "kinetic_energy": "O 84%, Ge 16%", "motion": "stretches Ge–O antisymmetrically"}, {"frequency_cm-1": 806, "symmetry": "B2 (∥ c)", "relative_intensity": 20, "raman_active": true, "kinetic_energy": "O 83%, Ge 16%", "motion": "stretches Ge–O antisymmetrically"}, {"frequency_cm-1": 811, "symmetry": "A1", "relative_intensity": null, "raman_active": true, "kinetic_energy": "O 85%", "motion": "stretches Ge–O antisymmetrically"}, {"frequency_cm-1": 858, "symmetry": "E (⊥ c)", "relative_intensity": 10, "raman_active": true, "kinetic_energy": "O 94%", "motion": "stretches Ge–O antisymmetrically"}]}}, "ground_state": {"method": "r²SCAN", "program": "dft", "energy_above_hull_meV_per_atom": 29, "magnetic_order": "none"}, "notes_on_the_results": {"notes": ["No line or strength counts as a value, since the structure is unstable.", "The Born charges, as means over directions and each element's atoms, are 2.46 for Ca, 2.00 for Zn, 2.91 for Ge and −1.82 for O. A line's dipole needn't follow from the mean Born charges, since their principal values run from 1.54 to 2.22 for Zn and from −2.92 to −1.41 for O.", "An imaginary frequency means that in r²SCAN the crystal would distort along that vibration. Moving the atoms along the vibration at 71i cm⁻¹ would lower the space group to P-4."]}, "run_times": {"this_property": ["r²SCAN DFPT Γ-point phonons, permittivity and Born charges with their ground state (24 atoms, 24 k-points, further k-points of its own for the field's response): 64 s on 16 vCPUs (AMD EPYC)."]}}